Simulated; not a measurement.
{"formula": "YScZn2Sn2", "space_group": "P6_3/mmc", "property": "plasma frequency and Fermi velocity", "method": {"name": "r²SCAN", "program": "The DFT code and BoltzTraP2 26.3.1", "known_error": "In our tests on 28 metals, its plasma frequencies missed the measured ones by 13% in the median and were mostly too high, most of all in the magnets Fe and FeSn, at 1.7 and 2.6 times the measured."}, "notes": ["BoltzTraP2 interpolated the bands from 16720 irreducible k-points. The sums over the Fermi surface are at 300 K, without spin–orbit coupling. The plasma frequency is Drude's, unscreened. All electrons are taken to have one mean free path λ, which isn't calculated. Correlations that make electrons heavier are left out."], "caution": "Some of these results are doubtful; see the notes after them.", "structure": {"cell": {"a": 4.387, "c": 15.775}, "sites": [["Y", "2a", 0, 0, 0], ["Sc", "2b", 0, 0, 0.25], ["Zn", "4f", "1/3", "2/3", 0.1672], ["Sn", "4f", "1/3", "2/3", 0.6179]], "relaxed_in": "r²SCAN", "starting_structure": "a calculated one from the Open Quantum Materials Database"}, "values": {"plasma_frequency_eV": 2.3, "rms_fermi_velocity_1e5_m_per_s": 5.24, "resistivity_times_mean_free_path_1e-16_ohm_m2": 50.0, "lowest_plasma_frequency_eV": 1.71, "highest_plasma_frequency_eV": 2.54, "resistivity_times_mean_free_path_along_best_axis_1e-16_ohm_m2": 41.3, "resistivity_times_mean_free_path_along_worst_axis_1e-16_ohm_m2": 86.3}, "ground_state": {"method": "r²SCAN", "program": "dft", "energy_above_hull_meV_per_atom": 0, "magnetic_order": "none"}, "notes_on_the_results": {"notes": ["The plasma frequency is 2.54 eV in the ab plane and 1.71 along c, with a root mean square of 2.30. On their own k-mesh, these sums have 0.16 states per eV and atom at the Fermi level.", "The resistivity times λ is 41.3 × 10⁻¹⁶ Ω m² in the ab plane and 86.3 along c, with a harmonic mean of 50.0.", "These figures aren't quite converged: between the two densest k-meshes that were used, the lowest, the middle and the highest plasma frequency differ by 0.09, 0.00 and 0.00 eV, and their root mean square by 1%."]}, "run_times": {"this_property": ["r²SCAN single point with band energies (12 atoms, 243 k-points, bands at 32 k-points): 17 s on 4 vCPUs (AMD EPYC).", "r²SCAN single point with band energies, 25 runs (12 atoms, 243 k-points): from 11 s (bands at 81 k-points) to 73 s (bands at 2,090 k-points) on 16 vCPUs (AMD EPYC), summing to 19 min.", "BoltzTraP2, band interpolation and Boltzmann transport, 6 runs (12 atoms): from 3 s (6 bands, 32 irreducible k-points) to 78 s (8 bands, 2,979 irreducible k-points) on 4 vCPUs (AMD EPYC), summing to 1.9 min.", "BoltzTraP2, band interpolation and Boltzmann transport, 2 runs (12 atoms, 8 bands): 6.6 min (8,385 irreducible k-points) and 44 min (16,720 irreducible k-points) on 32 vCPUs (Intel Xeon).", "Together these used 32 vCPU-hours."]}}